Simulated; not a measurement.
{"formula": "TaNb14Pd", "space_group": "Cmmm", "property": "optical response and colour of a metal", "method": {"name": "r²SCAN", "program": "dft", "known_error": "In our tests on 21 metals, its reflectance near 633 nm missed the measured one by 4 percentage points in the median, but by 19 to 28 in copper, TiN and AuAl₂, and in an earlier test by 38 in VN."}, "notes": ["The spectrum is that of independent particles, without local fields or spin–orbit coupling. The free electrons' damping isn't calculated, but taken as 0.1 eV. The transitions between bands are smeared by 0.1 eV, and their lifetimes, which would smooth peaks and dips, are left out.", "A reflectance is a flat surface's at normal incidence, and the colour is that of its mirror reflection in daylight. They and ε are means over polarisations. The film is free-standing and has that mean ε, and the sunlight is AM1.5G. The sphere is far smaller than the wavelength, and a value for a range is a mean over photon energy.", "The lowest plasmon is taken as the first energy at which ε₁ rises through zero with an ε₂ under 2, or under 5 if that zero is sharp. The strongest peak of energy loss can lie far higher. Over 8 eV ε₁ often grazes zero, so the plasmon can be many eV wide, and another zero could have counted. Its energy hasn't been tested against measurement."], "structure": {"cell": {"a": 6.578, "b": 9.46, "c": 9.133}, "sites": [["Ta", "2a", 0, 0, 0], ["Nb", "2c", 0.5, 0, 0.5], ["Nb", "2d", 0, 0, 0.5], ["Nb", "4e", 0.25, 0.25, 0], ["Nb", "4f", 0.25, 0.25, 0.5], ["Nb", "8n", 0, 0.2498, 0.2465], ["Nb", "8o", 0.2465, 0, 0.2506], ["Pd", "2b", 0.5, 0, 0]], "relaxed_in": "r²SCAN", "starting_structure": "a calculated one from the Alexandria database"}, "values": {"unscreened_plasma_energy_of_free_electrons_eV": 5.55, "least_unscreened_plasma_energy_over_polarisations_eV": 4.91, "polarisation_of_plasmon_and_onset": "along a", "lowest_plasmon_eV": 11.15, "interband_onset_eV": null, "reflectance_percent": {"450 nm": 55, "550 nm": 61, "633 nm": 66, "650 nm": 66}, "permittivity_at_633_nm": {"ε1": -11, "ε2": 24}, "interband_ε2": {"0.5 eV": 132, "0.75 eV": 74, "1 eV": 48, "1.25 eV": 33, "1.5 eV": 27, "2 eV": 23, "3 eV": 19, "5 eV": 17}, "plasmonic_quality_−ε1/ε2_at_633_nm": 0.44, "colour_CIELAB": {"L*": 83, "a*": 2, "b*": 6, "C*": 6}, "sunlight_absorbed_by_an_opaque_piece_percent": 30, "daylight_through_a_10_nm_film_percent": 20, "width_of_hyperbolic_range_eV": 0.0, "absorption_of_a_small_sphere_in_water_um2_per_um3": {"400 to 700 nm": 13, "700 to 1350 nm": 3.3}, "mean_interband_ε2_from_800_to_2500_nm": 55}, "ground_state": {"method": "r²SCAN", "program": "dft", "energy_above_hull_meV_per_atom": 21, "magnetic_order": "none"}, "notes_on_the_results": {"notes": ["The free electrons' plasma energy is 5.55 eV (6.5 along a, 5.1 along b and 4.9 along c). The plasmon is given for light polarised along a, where the crystal conducts best. That polarisation's ε₁ first rises through zero at 4.05 eV, but with an ε₂ of 15 that is too damped to count as a plasmon. The lowest zero that is sharp, or has little loss, is the plasmon at 11.15 eV.", "Up to 8 eV, the mean ε₂ of the transitions between bands has a local peak of 20 at 4.6 eV. For light polarised along a, the ε₂ of the transitions between bands is already over 1 at 0.3 eV, the lowest energy that is looked at, so no onset is given. A clear window, in which it stays under 1 just above the plasmon, is looked for only where the plasmon lies under 5 eV.", "At 633 nm, depending on the polarisation, it reflects 67% along a, 65% along b and 66% along c, a contrast of 2 points.", "The absorption of a small sphere of it in water has no strong, clear peak between 0.5 and 5 eV, but rises to 29 μm² per μm³ by 5 eV. The sphere's plasmon needs ε₁ near −3.5 and a small ε₂.", "From 3.91 eV to 4.41 eV, ε₁ is negative for one polarisation and positive for another. But to count as hyperbolic it has to be larger in size than ε₂ in both, and no such range is 0.05 eV wide. Within that stretch it comes nearest at 4.04 eV, where ε is −0.01 + 15i along a, 0.56 + 16i along b and −1.0 + 15i along c."]}, "run_times": {"this_property": ["r²SCAN single point with independent-particle optics (16 atoms, 240 k-points, 120-point k-mesh for the optics, 275 bands, k·p interpolation between the k-points): 2.0 min on 16 vCPUs (Intel Xeon)."]}}